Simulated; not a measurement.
{"material": "amorphous SiO₂/largely crystalline HfO₂ with an oxide layer of 50% Li and 50% Ta", "family": "dipole layers between amorphous silica and largely crystalline hafnia", "design": {"dopant": "Li", "codopant": "Ta", "share": 50}, "added_cations_1e14_per_cm2": {"Li": 3.63, "Ta": 3.63}, "method": "Learned potentials made this structure. NEP89 quenched the two films, and PET-MAD relaxed them, and then, with every mass set to 25 u, melted the middle of the stack at 5000 K, held it at 3200 K for 4.5 ps, cooled it to 1400 K in 9 ps and then to 100 K, and relaxed it. r²SCAN at 500 eV (PAW, Γ point, dipole correction) then relaxed it for up to 12 steps, towards 0.12 eV/Å. Atoms tagged 0 stayed where the potentials put them, and those tagged 2 moved as one body. The undoped stacks' and crystalline oxides' values were calculated beforehand in the DFT code, with the same PAW files. A threshold shift is the vacuum step of a blank, which is the same stack with a layer of HfO₂, less this stack's.", "check_against_measurements": "This method missed its check: for six elements, differences between mean shifts were 0.32 V off, where 0.25 was allowed and predicting no change gives 0.44. That supports a large change's direction, and not its size. The other quantities are unchecked. No measured shift was compared for Li.", "limits": "There is no silicon channel, gate metal or fixed charge, and the layer was put at the interface by hand. The potentials have no explicit long-range electrostatics. PET-MAD's energies favour large dipoles more than r²SCAN's do, so it probably exaggerates differences between layers. The slab's free faces can set its gap. The melt's height is fixed by an assumed volume for each oxide, which the added thickness mostly repeats.", "note": "This is one small glass. Its step scatters from glass to glass by 0.6 to 1.2 V, depending on the layer, so only the mean of many is a prediction. A state's shares are as the DFT code divides it among the atoms, and another division would give other shares.", "zero_of_the_shifts": "The blank only adds HfO₂ to HfO₂, which should shift nothing, yet its vacuum step lies 0.26 ± 0.05 V from that of the stack with no layer, for an unknown cause. So the zero of these shifts is unsure by about that much, and those from the blank were mostly more negative than the measured ones.", "threshold_shift_of_all_cells_V": {"mean": -0.584, "standard_error": 0.069, "cells": 128, "mean_from_the_stack_with_no_layer": -0.319}, "r2SCAN": {"vacuum_step_hafnia_less_silica_eV": 0.251, "slab_gap_eV": 3.359, "highest_filled_state_shares": {"O": 0.96, "Si": 0.0, "Hf": 0.04, "Ta": 0.0, "Li": 0.0}, "lowest_empty_state_shares": {"O": 0.35, "Si": 0.02, "Hf": 0.06, "Ta": 0.55, "Li": 0.01}, "threshold_shift_V": -1.896, "largest_force_left_eV_per_angstrom": 0.094, "dopants": {"Li": {"effective_coordination_number": 2.99, "oxygen_bond_angstrom": 1.955, "share_of_its_oxygens_on_Si": 0.67, "share_of_its_oxygens_on_Hf": 0.58}, "Ta": {"effective_coordination_number": 4.98, "oxygen_bond_angstrom": 1.926, "share_of_its_oxygens_on_Si": 0.29, "share_of_its_oxygens_on_Hf": 0.71}}, "Si_O_Si_bridges": 44, "oxygens_on_one_Si": 9, "O_O_bonds": 0}, "structure_from_the_learned_potentials": {"cell_angstrom": [10.5, 10.5, 28.0], "elements": "O Si Si O O Si Si O O Si O O Si O O O O O Si O O O O O O O O O Si O O Si O O O Si Si O O O Si O O O Si O O Si O O Si Si Si O Si O O O O Si O O Si Si Si O Si Si O O O O O O Hf O Hf Hf O O O O Hf Hf O Hf O O O O O O Hf Hf O O Hf Hf O O Hf O O Hf Hf O O O O Hf Hf O O Hf O O Hf O O O O O Hf O O Hf O Hf O Hf O O O O Hf O O O Hf O O O O Hf O Ta O O O Ta Li O O Ta O O O Li O O Ta O Li Li", "tags": "01110100000101101000111101010101000000001111011110100011100101011101100111221122212122111222121122112212222111121121112212121211122222121122112111111111111111111111", "positions_angstrom": [[0.079, 10.281, 7.463], [6.09, 1.715, 10.888], [7.682, 5.544, 10.522], [0.88, 3.478, 9.617], [1.404, 2.57, 7.259], [6.775, 3.171, 8.933], [5.028, 10.358, 6.827], [2.867, 2.865, 5.149], [10.083, 4.404, 7.483], [9.795, 4.608, 5.871], [2.537, 8.238, 8.232], [7.496, 2.103, 9.925], [1.362, 2.436, 5.638], [1.671, 7.774, 12.593], [3.712, 9.786, 10.483], [9.0, 10.304, 5.304], [8.626, 6.822, 10.165], [5.268, 10.115, 8.406], [1.043, 3.939, 8.059], [8.203, 4.44, 5.52], [8.54, 9.34, 9.218], [6.24, 6.057, 11.147], [10.39, 1.923, 11.743], [0.289, 8.552, 9.961], [4.459, 1.349, 6.524], [1.393, 7.6, 15.696], [0.972, 0.906, 5.247], [5.592, 8.036, 9.705], [0.024, 10.211, 5.826], [1.675, 3.204, 12.904], [4.045, 9.175, 6.294], [3.119, 0.503, 11.389], [6.815, 3.069, 7.303], [0.403, 8.743, 5.304], [2.076, 5.134, 7.664], [9.358, 0.05, 8.515], [3.682, 5.298, 7.886], [0.218, 3.483, 5.111], [10.279, 6.094, 5.422], [7.656, 1.917, 5.184], [4.981, 6.683, 10.326], [2.694, 5.372, 12.539], [8.236, 4.61, 11.685], [2.18, 1.472, 10.407], [0.621, 7.326, 6.044], [4.251, 5.525, 9.41], [4.377, 1.523, 11.721], [5.211, 9.608, 9.902], [9.085, 8.857, 11.829], [2.228, 7.192, 5.834], [2.403, 6.724, 11.661], [4.264, 2.882, 5.995], [7.805, 0.562, 6.049], [8.265, 0.832, 7.594], [0.629, 1.982, 10.305], [6.2, 0.055, 10.777], [7.294, 4.703, 9.198], [6.435, 10.212, 6.045], [4.238, 3.925, 7.252], [2.218, 4.441, 13.772], [4.31, 6.599, 7.133], [1.721, 6.558, 10.138], [3.308, 7.849, 6.843], [0.255, 2.497, 13.205], [1.2, 7.64, 8.959], [10.132, 1.038, 9.504], [7.058, 3.302, 5.732], [9.184, 8.341, 10.317], [3.95, 7.172, 11.441], [5.545, 3.432, 5.116], [0.199, 7.421, 7.629], [6.637, 2.314, 12.367], [9.423, 7.49, 19.223], [9.686, 1.512, 16.794], [4.054, 3.834, 21.363], [0.172, 3.837, 22.838], [3.04, 7.406, 17.118], [7.644, 1.284, 16.192], [5.469, 5.589, 20.88], [2.939, 5.584, 21.075], [2.614, 0.332, 22.886], [6.79, 8.276, 13.833], [6.717, 2.083, 22.464], [9.213, 5.61, 18.51], [8.191, 5.584, 21.076], [6.718, 9.082, 22.464], [7.088, 1.773, 18.02], [0.468, 6.059, 17.537], [1.611, 3.13, 17.475], [7.863, 7.332, 22.888], [5.422, 3.837, 22.836], [5.466, 2.087, 20.878], [3.068, 10.474, 17.71], [1.468, 9.081, 22.465], [3.986, 1.823, 17.133], [9.527, 3.762, 19.184], [1.468, 5.583, 22.466], [4.055, 7.334, 21.365], [9.29, 7.157, 14.628], [9.5, 3.444, 13.623], [1.468, 2.083, 22.464], [0.172, 0.336, 22.837], [9.466, 0.354, 19.259], [9.305, 3.834, 21.364], [9.304, 7.335, 21.364], [0.172, 7.338, 22.84], [0.217, 2.088, 20.88], [4.271, 9.015, 17.055], [5.962, 6.829, 16.265], [6.848, 5.123, 16.136], [5.176, 5.542, 18.727], [2.94, 9.083, 21.076], [3.252, 3.895, 14.909], [5.427, 8.713, 15.316], [7.864, 0.332, 22.886], [1.375, 0.567, 18.582], [8.682, 8.819, 13.789], [4.278, 3.769, 19.244], [2.613, 7.33, 22.888], [2.94, 2.085, 21.075], [5.396, 4.018, 17.029], [8.19, 9.084, 21.076], [2.439, 8.963, 14.169], [2.614, 3.833, 22.889], [1.95, 8.673, 18.217], [9.304, 0.334, 21.362], [4.302, 0.429, 19.235], [5.34, 2.061, 18.759], [3.349, 5.425, 17.36], [4.053, 0.334, 21.363], [5.422, 0.338, 22.836], [0.219, 5.588, 20.881], [8.19, 2.085, 21.074], [5.421, 7.337, 22.839], [0.061, 9.175, 18.776], [0.218, 9.087, 20.88], [0.262, 9.41, 14.077], [8.877, 5.294, 16.448], [6.719, 5.583, 22.465], [5.469, 9.087, 20.881], [4.157, 7.156, 19.057], [7.159, 5.508, 18.317], [7.864, 3.833, 22.888], [0.0, 2.022, 18.624], [3.684, 7.548, 15.056], [3.256, 3.614, 16.813], [8.682, 0.077, 14.794], [6.243, 10.495, 15.823], [0.994, 5.048, 14.634], [7.669, 3.641, 13.292], [6.145, 6.66, 13.085], [0.505, 1.584, 14.456], [5.322, 2.804, 9.755], [0.068, 6.281, 15.701], [7.282, 2.925, 15.106], [2.195, 10.423, 12.538], [9.966, 9.302, 16.87], [0.644, 9.339, 12.061], [4.272, 9.772, 14.028], [6.813, 5.149, 13.996], [0.1, 0.088, 15.604], [2.024, 10.302, 15.827], [5.043, 0.871, 13.55], [3.591, 2.977, 10.571]]}, "structure_after_r2SCAN": {"cell_angstrom": [10.5, 10.5, 28.0], "elements": "O Si Si O O Si Si O O Si O O Si O O O O O Si O O O O O O O O O Si O O Si O O O Si Si O O O Si O O O Si O O Si O O Si Si Si O Si O O O O Si O O Si Si Si O Si Si O O O O O O Hf O Hf Hf O O O O Hf Hf O Hf O O O O O O Hf Hf O O Hf Hf O O Hf O O Hf Hf O O O O Hf Hf O O Hf O O Hf O O O O O Hf O O Hf O Hf O Hf O O O O Hf O O O Hf O O O O Hf O Ta O O O Ta Li O O Ta O O O Li O O Ta O Li Li", "tags": "01110100000101101000111101010101000000001111011110100011100101011101100111221122212122111222121122112212222111121121112212121211122222121122112111111111111111111111", "positions_angstrom": [[0.079, 10.281, 7.463], [6.051, 1.732, 10.878], [7.671, 5.55, 10.499], [0.84, 3.494, 9.609], [1.404, 2.57, 7.259], [6.754, 3.182, 8.932], [5.028, 10.358, 6.827], [2.867, 2.865, 5.149], [10.083, 4.404, 7.483], [9.795, 4.608, 5.871], [2.537, 8.238, 8.232], [7.469, 2.104, 9.912], [1.362, 2.436, 5.638], [1.618, 7.842, 12.515], [3.699, 9.814, 10.45], [9.0, 10.304, 5.304], [8.625, 6.815, 10.122], [5.268, 10.115, 8.406], [1.043, 3.939, 8.059], [8.203, 4.44, 5.52], [8.531, 9.321, 9.162], [6.232, 6.072, 11.128], [10.364, 1.923, 11.731], [0.274, 8.562, 9.94], [4.459, 1.349, 6.524], [1.272, 7.717, 15.58], [0.972, 0.906, 5.247], [5.603, 8.053, 9.692], [0.024, 10.211, 5.826], [1.577, 3.374, 12.752], [4.045, 9.175, 6.294], [3.093, 0.532, 11.342], [6.815, 3.069, 7.303], [0.403, 8.743, 5.304], [2.076, 5.134, 7.664], [9.358, 0.05, 8.515], [3.682, 5.298, 7.886], [0.218, 3.483, 5.111], [10.279, 6.094, 5.422], [7.656, 1.917, 5.184], [4.976, 6.709, 10.316], [2.741, 5.466, 12.524], [8.249, 4.609, 11.637], [2.172, 1.511, 10.356], [0.621, 7.326, 6.044], [4.251, 5.541, 9.404], [4.351, 1.546, 11.689], [5.206, 9.619, 9.902], [9.022, 8.887, 11.767], [2.228, 7.192, 5.834], [2.391, 6.786, 11.633], [4.264, 2.882, 5.995], [7.805, 0.562, 6.049], [8.265, 0.832, 7.594], [0.612, 1.998, 10.3], [6.187, 0.071, 10.774], [7.265, 4.718, 9.172], [6.435, 10.212, 6.045], [4.238, 3.925, 7.252], [2.146, 4.541, 13.706], [4.31, 6.599, 7.133], [1.711, 6.56, 10.114], [3.308, 7.849, 6.843], [0.229, 2.579, 13.163], [1.193, 7.645, 8.956], [10.125, 1.033, 9.508], [7.058, 3.302, 5.732], [9.164, 8.335, 10.279], [3.93, 7.248, 11.387], [5.545, 3.432, 5.116], [0.199, 7.421, 7.629], [6.584, 2.366, 12.332], [9.256, 7.633, 19.078], [9.594, 1.646, 16.666], [3.879, 3.968, 21.219], [-0.003, 3.971, 22.694], [2.899, 7.521, 17.033], [7.563, 1.366, 16.133], [5.295, 5.723, 20.736], [2.765, 5.718, 20.931], [2.439, 0.466, 22.742], [6.705, 8.4, 13.748], [6.543, 2.217, 22.32], [9.106, 5.742, 18.402], [8.016, 5.718, 20.931], [6.544, 9.216, 22.32], [6.969, 1.89, 17.927], [0.366, 6.198, 17.433], [1.487, 3.26, 17.418], [7.688, 7.466, 22.743], [5.248, 3.971, 22.691], [5.292, 2.221, 20.734], [2.937, 10.575, 17.618], [1.294, 9.215, 22.321], [3.86, 1.909, 17.0], [9.372, 3.88, 19.048], [1.294, 5.717, 22.322], [3.88, 7.468, 21.22], [9.183, 7.313, 14.56], [9.436, 3.452, 13.612], [1.294, 2.217, 22.319], [-0.002, 0.47, 22.693], [9.309, 0.485, 19.11], [9.131, 3.968, 21.219], [9.13, 7.469, 21.22], [-0.003, 7.472, 22.696], [0.043, 2.222, 20.736], [4.15, 9.119, 16.961], [5.851, 6.88, 16.139], [6.759, 5.183, 16.067], [5.048, 5.666, 18.592], [2.766, 9.217, 20.931], [3.141, 3.943, 14.838], [5.325, 8.783, 15.249], [7.689, 0.466, 22.742], [1.225, 0.679, 18.446], [8.587, 8.967, 13.715], [4.082, 3.888, 19.078], [2.438, 7.464, 22.744], [2.765, 2.219, 20.93], [5.294, 4.087, 16.96], [8.015, 9.218, 20.931], [2.344, 9.055, 14.1], [2.44, 3.967, 22.745], [1.797, 8.788, 18.11], [9.129, 0.468, 21.218], [4.167, 0.564, 19.108], [5.208, 2.192, 18.628], [3.262, 5.549, 17.199], [3.879, 0.468, 21.218], [5.247, 0.472, 22.692], [0.045, 5.722, 20.737], [8.016, 2.219, 20.93], [5.247, 7.471, 22.695], [-0.096, 9.306, 18.646], [0.044, 9.221, 20.735], [0.174, 9.543, 13.969], [8.785, 5.394, 16.346], [6.544, 5.717, 22.321], [5.294, 9.221, 20.736], [4.005, 7.265, 18.922], [7.044, 5.61, 18.2], [7.69, 3.967, 22.744], [-0.132, 2.151, 18.528], [3.574, 7.637, 14.972], [3.136, 3.71, 16.762], [8.629, 0.282, 14.622], [6.206, 10.546, 15.731], [0.899, 5.177, 14.502], [7.615, 3.686, 13.261], [6.141, 6.746, 13.067], [0.61, 1.729, 14.425], [5.296, 2.824, 9.732], [-0.04, 6.392, 15.592], [7.163, 3.009, 15.066], [2.124, 10.474, 12.456], [9.816, 9.435, 16.73], [0.564, 9.399, 12.01], [4.186, 9.863, 13.964], [6.797, 5.228, 13.919], [0.013, 0.228, 15.502], [1.927, 10.375, 15.739], [4.985, 0.969, 13.608], [3.581, 3.025, 10.601]]}, "run_times": ["melt and quench of 2 cells with the learned potential PET-MAD, 64 runs (164 atoms): 1,994 to 6,087 s each on 4 vCPUs (AMD EPYC, Intel Xeon).", "r²SCAN relaxation, 128 runs (164 atoms): 133 to 857 s each on 16 vCPUs (AMD EPYC, Intel Xeon).", "HSE06 single point, 4 runs (164 atoms): 592 to 781 s each on 16 vCPUs (AMD EPYC, Intel Xeon)."]}